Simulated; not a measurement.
{"material": "Ca(111) on Al-ended Ti₃AlC₂(0001) (312 MAX structure)", "family": "metal films on conducting carbides and nitrides", "design": {"metal": "Ca(111)", "substrate": "Ti3AlC2(0001):Al"}, "interface": "Ca(111) on Al-ended Ti₃AlC₂(0001) (312 MAX structure)", "metal_structure": "fcc", "model": "A clean film on a clean face, at 0 K. It is strained to a common cell with at least six of its atoms to a layer, and never to a smaller one or a multiple of that, even where the two lattices match, so it usually meets the face at many different sites. The work of adhesion is the work to part them, or twice the metal's surface energy if that is less. The contact angle follows from it by the Young–Dupré equation.", "method": "r²SCAN+rVV10 with PAW at 450 eV, in the DFT code. The learned potential PET-MAD searched for the face's reconstruction and the film's placing, and DFT relaxed the lowest that it found, with the ceramic's lower half held and the film's outer layers rigid. There is no dipole correction. Each material's crystal and surface energy, and an insulator's band edges, were calculated once beforehand, and aren't among this design's timed runs.", "check_against_measurements": {"summary": "The work of adhesion was compared with published wetting, mostly read at second hand (Samsonov 1980, Xiao 1996, Nicholas 1998, Frage 2002, and others). Nearly all is of liquid drops, whose works were divided by 0.78, the median ratio of the liquids' measured tensions to the calculated surface energies. Only six pairs on these crystals were scored, too few for a verdict. Changes between Ag, Cu, Co and Ni on TiN were 0.89 J/m² off, against 1.68 for predicting none. The one change of substrate was 2.7 J/m² off, against a single doubtful angle for Co on ZrN, so the least change is supported only for a change of metal. On TiN and TiC, Ag, Cu, Co and Sn came out 0.5 to 1.2 J/m² too high. Pairs that reacted in the laboratory or were disputed were left out, though some are allowed here, such as Co on TiC. The angle was not scored, and the height is unchecked. Those six are all on the rock salt structure. Two that were found later, Cu on Mo₂C and Ag on Ti₂SnC, were missed by 0.1 and 0.2 J/m². The second was calculated to wet fully, so its value is just twice silver's surface energy. The other structures are unchecked, as are films of Sb, Bi and compounds.", "properties": {"work of adhesion": {"bar": "missed, with an error in a change of 1.30 J/m² where at most 0.45 was allowed, on 4 independent changes where 8 were needed", "least_change_taken_as_resolved": "1.5 J/m²"}}}, "warnings": ["This face's ending names its highest atoms, or an ionic crystal's highest cation, which needn't make up its whole outer plane."], "work_of_adhesion_J_per_m2": 1.12, "work_to_part_J_per_m2": 1.64, "work_to_part_before_sides_relax_J_per_m2": 1.91, "work_to_part_by_PET_MAD_J_per_m2": 1.56, "given_back_as_sides_relax_J_per_m2": {"film": 0.03, "ceramic": 0.24}, "contact_angle_degrees": 0, "metal_surface_energy_J_per_m2": 0.56, "ceramic_surface_energy_mean_of_both_faces_J_per_m2": 2.29, "first_layer_above_highest_ceramic_atom_angstrom": 2.5, "first_layer_to_nearest_ceramic_atom": {"Ca–Ti": {"least_angstrom": 4.93, "mean_angstrom": 5.03, "film_atoms": 7, "film_atoms_near_the_least": 7, "near_means_within_angstrom": 0.35}, "Ca–C": {"least_angstrom": 5.8, "mean_angstrom": 6.09, "film_atoms": 7, "film_atoms_near_the_least": 4, "near_means_within_angstrom": 0.35}, "Ca–Al": {"least_angstrom": 3.04, "mean_angstrom": 3.11, "film_atoms": 7, "film_atoms_near_the_least": 7, "near_means_within_angstrom": 0.35}}, "in_the_top_angstrom_of_a_cell_of_the_bare_face": "1 Al", "area_angstrom2": 97.6, "film_principal_strains": [0.0225, 0.0225], "angle_as_laid_between_film_shortest_in_plane_bond_and_face_shortest_repeat_degrees": 10.9, "k_mesh": [3, 3, 1], "crystals": ["Ti₃AlC₂ is indexed in P63/mmc, with a = 3.064 Å, c = 18.600 Å, as DFT relaxed it. It started from the Materials Project's entry mp-3747, which PET-MAD relaxed first."], "structure_relaxed_by_PET_MAD": {"cell_angstrom": [[0.0, -10.614, 0.0], [9.192, -5.307, 0.0], [0.0, 0.0, 39.664]], "elements": ["Ti", "Ti", "Ti", "Ti", "Ti", "Ti", "Ti", "Ti", "Ti", "Ti", "Ti", "Ti", "C", "C", "C", "C", "C", "C", "C", "C", "C", "C", "C", "C", "Ti", "Ti", "Ti", "Ti", "Ti", "Ti", "Ti", "Ti", "Ti", "Ti", "Ti", "Ti", "C", "C", "C", "C", "C", "C", "C", "C", "C", "C", "C", "C", "Ti", "Ti", "Ti", "Ti", "Ti", "Ti", "Ti", "Ti", "Ti", "Ti", "Ti", "Ti", "Al", "Al", "Al", "Al", "Al", "Al", "Al", "Al", "Al", "Al", "Al", "Al", "Ti", "Ti", "Ti", "Ti", "Ti", "Ti", "Ti", "Ti", "Ti", "Ti", "Ti", "Ti", "C", "C", "C", "C", "C", "C", "C", "C", "C", "C", "C", "C", "Ti", "Ti", "Ti", "Ti", "Ti", "Ti", "Ti", "Ti", "Ti", "Ti", "Ti", "Ti", "C", "C", "C", "C", "C", "C", "C", "C", "C", "C", "C", "C", "Ti", "Ti", "Ti", "Ti", "Ti", "Ti", "Ti", "Ti", "Ti", "Ti", "Ti", "Ti", "Al", "Al", "Al", "Al", "Al", "Al", "Al", "Al", "Al", "Al", "Al", "Al", "Ca", "Ca", "Ca", "Ca", "Ca", "Ca", "Ca", "Ca", "Ca", "Ca", "Ca", "Ca", "Ca", "Ca", "Ca", "Ca", "Ca", "Ca", "Ca", "Ca", "Ca", "Ca", "Ca", "Ca", "Ca", "Ca", "Ca", "Ca"], "positions_angstrom": [[4.596, -11.498, 5.5], [3.064, -8.845, 5.5], [0.0, -8.845, 5.5], [4.596, -6.191, 5.5], [1.532, -6.191, 5.5], [7.66, -11.498, 5.5], [3.064, -3.538, 5.5], [0.0, -3.538, 5.5], [6.128, -8.845, 5.5], [1.532, -11.498, 5.5], [7.66, -6.191, 5.5], [6.128, -14.152, 5.5], [6.128, -12.383, 6.523], [4.596, -9.729, 6.523], [1.532, -9.729, 6.523], [6.128, -7.076, 6.523], [3.064, -7.076, 6.523], [0.0, -7.076, 6.523], [4.596, -4.422, 6.523], [1.532, -4.422, 6.523], [7.66, -9.729, 6.523], [3.064, -1.769, 6.523], [0.0, -1.769, 6.523], [7.66, -4.422, 6.523], [7.66, -13.268, 7.852], [6.128, -10.614, 7.852], [3.064, -10.614, 7.852], [7.66, -7.961, 7.852], [4.596, -7.961, 7.852], [1.532, -7.961, 7.852], [6.128, -5.307, 7.852], [3.064, -5.307, 7.852], [0.0, -5.307, 7.852], [4.596, -2.654, 7.852], [1.532, -2.654, 7.852], [0.0, -0.0, 7.852], [4.596, -11.499, 9.13], [3.064, -8.845, 9.13], [9.192, -14.152, 9.13], [4.596, -6.192, 9.13], [1.532, -6.192, 9.13], [7.66, -11.499, 9.13], [3.064, -3.538, 9.13], [9.192, -8.845, 9.13], [6.128, -8.845, 9.13], [1.532, -0.885, 9.13], [7.66, -6.192, 9.13], [6.128, -3.538, 9.13], [6.128, -12.383, 10.205], [4.596, -9.73, 10.205], [1.532, -9.73, 10.205], [6.128, -7.076, 10.205], [3.064, -7.076, 10.205], [9.191, -12.383, 10.205], [4.596, -4.423, 10.205], [1.532, -4.423, 10.205], [7.66, -9.73, 10.205], [3.064, -1.769, 10.205], [9.191, -7.076, 10.205], [7.66, -4.423, 10.205], [7.66, -13.267, 12.492], [6.128, -10.614, 12.492], [3.064, -10.614, 12.492], [7.66, -7.96, 12.492], [4.596, -7.96, 12.492], [1.532, -7.96, 12.492], [6.128, -5.307, 12.492], [3.064, -5.307, 12.492], [0.0, -5.307, 12.492], [4.596, -2.653, 12.492], [1.532, -2.653, 12.492], [0.0, 0.0, 12.492], [6.133, -12.388, 14.78], [4.597, -9.731, 14.774], [1.53, -9.733, 14.782], [6.13, -7.074, 14.781], [3.063, -7.074, 14.784], [0.004, -7.078, 14.787], [4.596, -4.424, 14.787], [1.534, -4.425, 14.791], [7.667, -9.731, 14.782], [3.063, -1.777, 14.783], [0.002, -1.773, 14.786], [7.662, -4.425, 14.786], [4.598, -11.507, 15.846], [3.06, -8.847, 15.849], [9.193, -14.157, 15.861], [4.594, -6.187, 15.86], [1.534, -6.192, 15.868], [7.67, -11.504, 15.856], [3.063, -3.544, 15.867], [9.196, -8.85, 15.865], [6.132, -8.844, 15.846], [1.528, -0.894, 15.859], [7.66, -6.192, 15.86], [6.132, -3.542, 15.86], [7.671, -13.273, 17.169], [6.14, -10.618, 17.125], [3.054, -10.625, 17.133], [7.67, -7.954, 17.157], [4.59, -7.949, 17.134], [1.525, -7.957, 17.166], [6.128, -5.299, 17.171], [3.057, -5.302, 17.186], [9.207, -10.612, 17.18], [4.597, -2.668, 17.159], [1.531, -2.667, 17.182], [9.186, -5.312, 17.173], [6.146, -12.392, 18.423], [4.594, -9.733, 18.375], [1.521, -9.743, 18.438], [6.125, -7.061, 18.43], [3.05, -7.07, 18.451], [0.01, -7.084, 18.477], [4.601, -4.421, 18.479], [1.534, -4.426, 18.514], [7.678, -9.722, 18.431], [3.062, -1.792, 18.441], [-0.005, -1.772, 18.475], [7.664, -4.425, 18.482], [4.608, -11.496, 19.457], [3.066, -8.864, 19.473], [9.2, -14.166, 19.567], [4.587, -6.207, 19.536], [1.519, -6.208, 19.597], [7.659, -11.479, 19.514], [3.09, -3.541, 19.589], [9.181, -8.823, 19.581], [6.114, -8.843, 19.453], [1.548, -0.892, 19.532], [7.643, -6.193, 19.559], [6.142, -3.525, 19.557], [7.734, -13.045, 21.882], [6.079, -10.533, 21.591], [3.191, -10.638, 21.645], [7.391, -7.978, 21.809], [4.548, -8.082, 21.642], [1.652, -8.153, 21.856], [5.96, -5.323, 21.889], [3.046, -5.497, 21.948], [9.0, -10.442, 21.919], [4.736, -2.459, 21.818], [1.725, -2.587, 21.922], [9.273, -5.47, 21.908], [4.994, -7.184, 24.492], [3.633, -3.599, 24.514], [2.209, -10.364, 24.493], [1.019, -6.542, 24.502], [8.977, -8.06, 24.483], [7.622, -14.923, 24.437], [6.38, -11.221, 24.482], [4.518, -9.619, 27.708], [3.213, -5.822, 27.776], [1.898, -2.029, 27.771], [0.577, -8.852, 27.754], [8.47, -10.35, 27.762], [7.15, -6.568, 27.749], [5.852, -13.4, 27.747], [4.086, -11.891, 30.96], [2.773, -8.101, 30.96], [1.46, -4.31, 30.96], [0.147, -0.519, 30.96], [8.026, -12.649, 30.96], [6.713, -8.859, 30.96], [5.4, -5.068, 30.96], [4.962, -7.342, 34.164], [3.649, -3.552, 34.164], [2.336, -10.375, 34.164], [1.023, -6.584, 34.164], [8.901, -8.101, 34.164], [7.588, -14.924, 34.164], [6.275, -11.133, 34.164]]}, "structure_relaxed_by_DFT": {"cell_angstrom": [[0.0, -10.614, 0.0], [9.192, -5.307, 0.0], [0.0, 0.0, 39.664]], "elements": ["Ti", "Ti", "Ti", "Ti", "Ti", "Ti", "Ti", "Ti", "Ti", "Ti", "Ti", "Ti", "C", "C", "C", "C", "C", "C", "C", "C", "C", "C", "C", "C", "Ti", "Ti", "Ti", "Ti", "Ti", "Ti", "Ti", "Ti", "Ti", "Ti", "Ti", "Ti", "C", "C", "C", "C", "C", "C", "C", "C", "C", "C", "C", "C", "Ti", "Ti", "Ti", "Ti", "Ti", "Ti", "Ti", "Ti", "Ti", "Ti", "Ti", "Ti", "Al", "Al", "Al", "Al", "Al", "Al", "Al", "Al", "Al", "Al", "Al", "Al", "Ti", "Ti", "Ti", "Ti", "Ti", "Ti", "Ti", "Ti", "Ti", "Ti", "Ti", "Ti", "C", "C", "C", "C", "C", "C", "C", "C", "C", "C", "C", "C", "Ti", "Ti", "Ti", "Ti", "Ti", "Ti", "Ti", "Ti", "Ti", "Ti", "Ti", "Ti", "C", "C", "C", "C", "C", "C", "C", "C", "C", "C", "C", "C", "Ti", "Ti", "Ti", "Ti", "Ti", "Ti", "Ti", "Ti", "Ti", "Ti", "Ti", "Ti", "Al", "Al", "Al", "Al", "Al", "Al", "Al", "Al", "Al", "Al", "Al", "Al", "Ca", "Ca", "Ca", "Ca", "Ca", "Ca", "Ca", "Ca", "Ca", "Ca", "Ca", "Ca", "Ca", "Ca", "Ca", "Ca", "Ca", "Ca", "Ca", "Ca", "Ca", "Ca", "Ca", "Ca", "Ca", "Ca", "Ca", "Ca"], "positions_angstrom": [[4.596, -11.498, 5.5], [3.064, -8.845, 5.5], [0.0, -8.845, 5.5], [4.596, -6.191, 5.5], [1.532, -6.191, 5.5], [7.66, -11.498, 5.5], [3.064, -3.538, 5.5], [0.0, -3.538, 5.5], [6.128, -8.845, 5.5], [1.532, -11.498, 5.5], [7.66, -6.191, 5.5], [6.128, -14.152, 5.5], [6.128, -12.383, 6.523], [4.596, -9.729, 6.523], [1.532, -9.729, 6.523], [6.128, -7.076, 6.523], [3.064, -7.076, 6.523], [0.0, -7.076, 6.523], [4.596, -4.422, 6.523], [1.532, -4.422, 6.523], [7.66, -9.729, 6.523], [3.064, -1.769, 6.523], [0.0, -1.769, 6.523], [7.66, -4.422, 6.523], [7.66, -13.268, 7.852], [6.128, -10.614, 7.852], [3.064, -10.614, 7.852], [7.66, -7.961, 7.852], [4.596, -7.961, 7.852], [1.532, -7.961, 7.852], [6.128, -5.307, 7.852], [3.064, -5.307, 7.852], [0.0, -5.307, 7.852], [4.596, -2.654, 7.852], [1.532, -2.654, 7.852], [0.0, -0.0, 7.852], [4.596, -11.499, 9.13], [3.064, -8.845, 9.13], [9.192, -14.152, 9.13], [4.596, -6.192, 9.13], [1.532, -6.192, 9.13], [7.66, -11.499, 9.13], [3.064, -3.538, 9.13], [9.192, -8.845, 9.13], [6.128, -8.845, 9.13], [1.532, -0.885, 9.13], [7.66, -6.192, 9.13], [6.128, -3.538, 9.13], [6.128, -12.383, 10.205], [4.596, -9.73, 10.205], [1.532, -9.73, 10.205], [6.128, -7.076, 10.205], [3.064, -7.076, 10.205], [9.191, -12.383, 10.205], [4.596, -4.423, 10.205], [1.532, -4.423, 10.205], [7.66, -9.73, 10.205], [3.064, -1.769, 10.205], [9.191, -7.076, 10.205], [7.66, -4.423, 10.205], [7.66, -13.267, 12.492], [6.128, -10.614, 12.492], [3.064, -10.614, 12.492], [7.66, -7.96, 12.492], [4.596, -7.96, 12.492], [1.532, -7.96, 12.492], [6.128, -5.307, 12.492], [3.064, -5.307, 12.492], [0.0, -5.307, 12.492], [4.596, -2.653, 12.492], [1.532, -2.653, 12.492], [0.0, 0.0, 12.492], [6.131, -12.384, 14.773], [4.594, -9.726, 14.763], [1.524, -9.728, 14.774], [6.128, -7.065, 14.773], [3.057, -7.066, 14.776], [0.0, -7.071, 14.782], [4.592, -4.418, 14.782], [1.53, -4.419, 14.786], [7.666, -9.724, 14.775], [3.059, -1.773, 14.775], [-0.001, -1.767, 14.781], [7.658, -4.419, 14.782], [4.596, -11.5, 15.836], [3.056, -8.84, 15.836], [9.187, -14.149, 15.856], [4.591, -6.18, 15.853], [1.528, -6.184, 15.863], [7.666, -11.495, 15.852], [3.06, -3.538, 15.863], [9.194, -8.841, 15.863], [6.13, -8.836, 15.835], [1.526, -0.887, 15.852], [7.659, -6.184, 15.856], [6.128, -3.536, 15.856], [7.663, -13.266, 17.156], [6.137, -10.611, 17.109], [3.055, -10.619, 17.112], [7.666, -7.945, 17.143], [4.589, -7.945, 17.111], [1.517, -7.954, 17.145], [6.126, -5.297, 17.157], [3.053, -5.299, 17.166], [9.199, -10.603, 17.164], [4.598, -2.662, 17.143], [1.532, -2.659, 17.165], [9.185, -5.305, 17.157], [6.142, -12.388, 18.411], [4.593, -9.725, 18.348], [1.513, -9.733, 18.416], [6.126, -7.052, 18.413], [3.04, -7.063, 18.423], [-0.005, -7.08, 18.461], [4.603, -4.417, 18.462], [1.53, -4.418, 18.499], [7.676, -9.709, 18.418], [3.065, -1.788, 18.421], [-0.008, -1.756, 18.461], [7.658, -4.417, 18.473], [4.605, -11.482, 19.422], [3.067, -8.856, 19.427], [9.194, -14.162, 19.553], [4.58, -6.209, 19.505], [1.508, -6.212, 19.568], [7.647, -11.469, 19.498], [3.095, -3.54, 19.567], [9.178, -8.807, 19.565], [6.11, -8.836, 19.421], [1.555, -0.882, 19.504], [7.641, -6.182, 19.55], [6.138, -3.52, 19.55], [7.819, -12.862, 21.92], [6.052, -10.482, 21.57], [3.217, -10.616, 21.587], [7.3, -7.943, 21.815], [4.52, -8.091, 21.586], [1.697, -8.25, 21.828], [5.716, -5.339, 21.919], [2.953, -5.627, 21.937], [8.943, -10.33, 21.932], [4.78, -2.357, 21.817], [1.871, -2.573, 21.931], [9.42, -5.63, 21.923], [4.942, -7.274, 24.489], [3.726, -3.706, 24.455], [2.282, -10.546, 24.488], [0.982, -6.639, 24.453], [9.009, -8.099, 24.451], [7.639, -14.993, 24.271], [6.456, -11.218, 24.488], [4.547, -9.644, 27.699], [3.21, -5.861, 27.745], [1.937, -2.074, 27.745], [0.59, -8.894, 27.698], [8.487, -10.38, 27.74], [7.173, -6.592, 27.695], [5.874, -13.443, 27.699], [4.094, -11.898, 30.895], [2.781, -8.107, 30.895], [1.468, -4.316, 30.895], [0.155, -0.526, 30.895], [8.034, -12.656, 30.895], [6.721, -8.865, 30.895], [5.408, -5.074, 30.895], [4.97, -7.349, 34.098], [3.657, -3.558, 34.098], [2.344, -10.381, 34.098], [1.031, -6.591, 34.098], [8.909, -8.107, 34.098], [7.596, -14.93, 34.098], [6.283, -11.139, 34.098]]}, "work_of_adhesion_is_capped": "The calculated work to part is larger than the metal's own work of cohesion, so the work of adhesion is the latter. The work to part is the interface's, and a margin of under about 0.1 J/m² doesn't settle which would break first.", "run_times": ["search of a film's placings with PET-MAD (172 atoms): 107 s on 16 vCPUs (AMD EPYC).", "r²SCAN+rVV10 relaxation of a slab, 5 runs (28 to 172 atoms): 66 to 1,863 s each on 16 vCPUs (AMD EPYC, Intel Xeon)."]}